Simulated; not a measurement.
{"formula": "Cs4AgIBr2", "space_group": "P2/m", "property": "relaxed structure and formation energy", "method": {"name": "r²SCAN+rVV10", "program": "dft"}, "notes": ["A learned potential took the relaxation's first steps, and DFT finished it. No distortion of lower symmetry was looked for, except any that an order of spins or orbitals brings, so the crystal may be unstable against one.", "The values with spin–orbit coupling rest on a further run, with no atom moved. All the others leave it out.", "The hull is built from a list of measured and predicted phases of these elements, in the same method. Most of those were relaxed by a learned potential and then loosely by DFT, which in a few left the potential's cell as it was.", "In our tests the cohesive energies of 22 transition metals missed by 0.4 eV per atom on average, and a compound carries its elements' errors in proportion.", "A label such as Cs1 counts that element's sites, in the structure's order.", "The formation energy is relative to bcc Cs, fcc Ag, solid I₂ and solid Br₂.", "Our list of phases has no other structure of this formula, so none was compared.", "r²SCAN+rVV10 puts Cu's and Ag's filled d levels too high, so such a compound's gap is typically 1 to 2 eV too narrow, and can close."], "values": {"formation_energy_eV_per_atom": -1.384, "energy_above_hull_meV_per_atom": 97, "cohesive_energy_eV_per_atom": 2.72, "band_gap_eV": 2.29, "gap_is_direct": false, "least_direct_gap_eV": 2.4, "density_g_per_cm3": 3.79, "volume_Å3_per_atom": 50.67, "magnetic_order": "none", "formation_energy_with_spin_orbit_eV_per_atom": -1.379, "band_gap_with_spin_orbit_eV": 2.28, "least_direct_gap_with_spin_orbit_eV": 2.39, "dimensions_of_bonding": 3, "is_polar": false, "nearest_neighbours_Å": {"Cs–Br": 3.61, "Cs–Ag": 3.76, "Cs–I": 3.79}, "neighbours": {"Cs1": "3 Br (2 at 3.61 and 1 at 3.65 Å), 1 Ag at 3.76 Å and 2 I at 3.79 Å", "Cs2": "3 Br (1 at 3.61 and 2 at 3.64 Å), 2 Ag at 3.76 Å and 1 I at 3.79 Å [CsBr₃I, with angles of 90, 91, 92 and 177°]", "Ag": "6 Cs at 3.76 Å [octahedron]", "I": "6 Cs at 3.79 Å", "Br1": "6 Cs at 3.61 Å", "Br2": "6 Cs (4 at 3.64 and 2 at 3.65 Å)"}, "lowest_mixture_of_other_formulas": [{"formula": "CsBr", "space_group": "Pm-3m", "share_of_atoms": 0.5, "formation_energy_eV_per_atom": -2.06, "structure_is_from": "the Materials Project"}, {"formula": "CsI", "space_group": "Pm-3m", "share_of_atoms": 0.25, "formation_energy_eV_per_atom": -1.802, "structure_is_from": "the Materials Project"}, {"formula": "Ag", "share_of_atoms": 0.125}, {"formula": "Cs", "share_of_atoms": 0.125}], "energy_above_that_mixture_meV_per_atom": 97}, "structure": {"cell": {"a": 9.063, "b": 5.213, "c": 9.088, "beta": 109.25}, "sites": [["Cs", "2m", 0.2415, 0, 0.7343], ["Cs", "2n", 0.252, 0.5, 0.264], ["Ag", "1a", 0, 0, 0], ["I", "1e", 0.5, 0.5, 0], ["Br", "1f", 0, 0.5, 0.5], ["Br", "1g", 0.5, 0, 0.5]], "relaxed_in": "r²SCAN+rVV10", "before_relaxation": {"source": "a calculated one from the Alexandria database", "space_group": "P2/m", "cell": {"a": 9.28, "b": 5.339, "c": 9.341, "beta": 109.19}, "sites": [["Cs", "2m", 0.2432, 0, 0.7354], ["Cs", "2n", 0.254, 0.5, 0.2647], ["Ag", "1a", 0, 0, 0], ["I", "1e", 0.5, 0.5, 0], ["Br", "1f", 0, 0.5, 0.5], ["Br", "1g", 0.5, 0, 0.5]]}}, "notes_on_the_results": {"notes": ["No moments survive from a start with parallel spins.", "The band gap is indirect, from the zone-boundary point k = (0, 0.5, 0.5) to the zone-boundary point k = (0, 0, 0.5). The least direct gap lies at the zone-boundary point k = (0, 0.5, 0). Here k is in the reciprocal axes of the conventional cell."], "on_the_method": {"known_error": "On compounds with a large volume per atom in our tests, it missed measured formation enthalpies by 0.06 eV per atom and volumes by 1.7% on average. Its competing phases and elements may have used any of our builds. Put on one zero, their energies agreed within 0.13 meV per atom in nine of ten, but about one magnetic run in fifty ended in another state."}}, "run_times": {"relaxation_and_ground_state": ["The learned potential PET-MAD, first guess at the structure, which DFT may not use (8 atoms): 10 s on 4 vCPUs (AMD EPYC).", "r²SCAN+rVV10 single point, 2 runs (8 atoms): 12 s (16 k-points) and 16 s (32 k-points, spin-polarised) on 4 vCPUs (Intel Xeon).", "r²SCAN+rVV10 relaxation, 2 runs (8 atoms): 14 s (96 k-points, 2 steps) and 15 s (32 k-points, 6 steps) on 16 vCPUs (Intel Xeon).", "r²SCAN+rVV10 single point with band energies, 2 runs (8 atoms, 32 k-points): 6 s (bands at 61 k-points) and 7 s (bands at 78 k-points) on 16 vCPUs.", "r²SCAN+rVV10+SOC single point with band energies (8 atoms, 16 k-points, bands at 11 k-points): 10 s on 16 vCPUs (Intel Xeon).", "Together these used 16 vCPU-minutes."]}}